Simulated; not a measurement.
{"formula": "Ir2CuZn", "space_group": "C2/m", "property": "orbital make-up of the electronic states", "method": {"name": "r²SCAN, with Löwdin's projections of the states", "program": "our DFT code", "known_error": "In our tests on 61 crystals, our DFT code and VASP agreed within 0.05 eV on a centre and 1 point on a share nine times in ten, but another choice of orbitals often changes a share by 10 to 60% of itself, and typically moves a centre by 0.1 eV, or by 0.3 for an early metal's d and 0.7 for a metal's p."}, "notes": ["Our DFT code projects the states on free atoms' orbitals, made orthogonal by Löwdin's method, and our own script averages over energy, so counts and shares are approximate.", "A shell's centre is the mean energy of the middle 80% of its filled states, over all its element's atoms, and its marks are the means around their 10% and 90% points. Its count includes its share of the bonds, so a formally empty shell has one too.", "In our tests against measurement (in arXiv:1505.05245 and arXiv:2007.11150), r²SCAN put the d states of Zn and Cd 1.6 to 3.2 eV too high.", "Energies are from the Fermi level, and states are counted down to −12 eV, or −17 for Zn 3d. A shell may have gaps between its marks, so its centre is a mean and needn't be a level. Weight in a distant band can pull a mark far out, and the centre too.", "Densities of states are of both spins, and are converged to about 5%, except beside narrow peaks and in dips. Those at the Fermi level are averaged over about 0.1 eV, so beside a steep edge they take in its tail.", "The rest of the states lies in shells that aren't named, such as most elements' outer s, or in no orbital, as between the atoms. Most metals' empty p shells aren't projected on, so their neighbours' counts and shares take in part of that weight.", "These states are calculated without spin–orbit coupling, which would split Ir 5d."], "caution": "The crystal's structure or ground state is in some doubt; see the notes after the results.", "values": {"filled_shells": {"Ir 5d": {"electrons_per_atom": 8.1, "centre_eV": -3.04, "lower_mark_eV": -5.9, "upper_mark_eV": -0.5}, "Cu 3d": {"electrons_per_atom": 9.7, "centre_eV": -2.85, "lower_mark_eV": -4.4, "upper_mark_eV": -1.4}, "Zn 3d": {"electrons_per_atom": 10.0, "centre_eV": -7.39, "lower_mark_eV": -7.8, "upper_mark_eV": -6.3}}, "states_at_the_fermi_level_per_eV_per_atom": 0.86, "mean_states_per_eV_per_atom_in_ranges_from_the_fermi_level": {"−1.5 to 0 eV": 1.0, "−0.3 to 0 eV": 1.05, "0 to 0.3 eV": 0.6, "0 to 1.5 eV": 0.41}, "shares_at_the_fermi_level_percent": {"Ir 5d": 78, "Cu 3d": 9, "Zn 3d": 1, "the rest": 12}, "states_at_the_fermi_level_per_eV_per_atom_of_its_element": {"Ir 5d": 1.34, "Cu 3d": 0.32, "Zn 3d": 0.025}}, "structure": {"cell": {"a": 8.576, "b": 2.723, "c": 4.7, "beta": 100.86}, "sites": [["Ir", "4i", 0.2489, 0, 0.7519], ["Cu", "2a", 0, 0, 0], ["Zn", "2d", 0, 0.5, 0.5]], "relaxed_in": "r²SCAN", "starting_structure": "a calculated one from the Alexandria database"}, "ground_state": {"method": "r²SCAN", "program": "our DFT code", "energy_above_hull_meV_per_atom": 56, "magnetic_order": "none"}, "notes_on_the_results": {"notes": ["Within 1.5 eV of the Fermi level the density of states, per eV and atom and averaged over about 0.1 eV, is highest (1.12) at −0.30 eV. Within 1.5 eV of the Fermi level it is lowest (0.33) at +0.60 eV.", "The remaining notes are on the crystal's structure and ground state.", "Spin–orbit coupling takes the ground state's density of states at the Fermi level from 0.86 to 0.61 per eV per atom. So large a change may come from a sharp peak, and is then unreliable."]}, "run_times": {"this_property": ["Our DFT code, r²SCAN single point with density of states (4 atoms, 1,568 k-points, 8,750-point k-mesh for the density of states): 30 s on 16 vCPUs (AMD EPYC)."]}}